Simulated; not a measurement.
{"formula": "Ba5LaS6", "space_group": "C2/m", "property": "plasma frequency and Fermi velocity", "method": {"name": "r²SCAN+rVV10", "program": "The DFT code and BoltzTraP2 26.3.1", "known_error": "In our tests on 28 metals, its plasma frequencies missed the measured ones by 13% in the median and were mostly too high, most of all in the magnets Fe and FeSn, at 1.7 and 2.6 times the measured."}, "notes": ["BoltzTraP2 interpolated the bands from 165 irreducible k-points. The sums over the Fermi surface are at 300 K, without spin–orbit coupling. The plasma frequency is Drude's, unscreened. All electrons are taken to have one mean free path λ, which isn't calculated. Correlations that make electrons heavier are left out."], "structure": {"cell": {"a": 7.705, "b": 13.321, "c": 7.686, "beta": 109.51}, "sites": [["Ba", "2a", 0, 0, 0], ["Ba", "4g", 0, 0.3302, 0], ["Ba", "4h", 0, 0.166, 0.5], ["La", "2d", 0, 0.5, 0.5], ["S", "4i", 0.2662, 0, 0.7405], ["S", "8j", 0.2368, 0.3425, 0.7382]], "relaxed_in": "r²SCAN+rVV10", "starting_structure": "a calculated one from the Alexandria database"}, "values": {"plasma_frequency_eV": 2.37, "rms_fermi_velocity_1e5_m_per_s": 5.3, "resistivity_times_mean_free_path_1e-16_ohm_m2": 47.7, "lowest_plasma_frequency_eV": 2.2, "highest_plasma_frequency_eV": 2.65, "resistivity_times_mean_free_path_along_best_axis_1e-16_ohm_m2": 39.3, "resistivity_times_mean_free_path_along_worst_axis_1e-16_ohm_m2": 54.3}, "ground_state": {"method": "r²SCAN+rVV10", "program": "dft", "energy_above_hull_meV_per_atom": 18, "magnetic_order": "none"}, "notes_on_the_results": {"notes": ["The plasma frequency is 2.65 eV at 12° from [101], 2.24 along b and 2.20 at 13° from [10−1], with a root mean square of 2.37. On their own k-mesh, these sums have 0.24 states per eV and atom at the Fermi level.", "The resistivity times λ is 39.3 × 10⁻¹⁶ Ω m² at 12° from [101], 52.6 along b and 54.3 at 12° from [10−1], with a harmonic mean of 47.7.", "The remaining notes are on the crystal's structure and ground state.", "The ground state's Fermi level lies about 0.6 eV above a gap of about 2.4 eV, with 1 electron between them for every 12 atoms."]}, "run_times": {"this_property": ["r²SCAN+rVV10 single point with band energies, 3 runs (12 atoms, 5×5×5 k-mesh): from 12 s (bands at 68 k-points) to 26 s (bands at 320 k-points) on 16 vCPUs (AMD EPYC), summing to 50 s.", "BoltzTraP2, band interpolation and Boltzmann transport, 2 runs (12 atoms, 3 bands): 2 s (68 irreducible k-points) and 3 s (165 irreducible k-points) on 4 vCPUs (AMD EPYC).", "Together these used 14 vCPU-minutes."]}}